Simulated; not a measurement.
{"formula": "Sc2VTe4", "space_group": "Cm", "property": "altermagnetism and spin splitting", "method": {"name": "r²SCAN+rVV10", "program": "dft", "known_error": "Its classing of a given order agreed with a second analysis for all 137 antiferromagnets in our tests, so it is as sure as the calculated order and structure."}, "notes": ["The values leave out spin–orbit coupling.", "The remaining notes are on the crystal's structure and ground state.", "Without a U, the gap in r²SCAN+rVV10 of a compound with moments on an open d shell can be several times too narrow.", "With spin–orbit coupling a gap in r²SCAN+rVV10 is usually too narrow, so it needn't be nearer the real one than the gap without.", "r²SCAN+rVV10 can choose the wrong magnetic order, or give one to a crystal that really has none."], "values": {"is_altermagnet": false, "largest_spin_moment_within_a_sphere_μB": 2.46}, "structure": {"cell": {"a": 14.959, "b": 4.059, "c": 7.108, "beta": 117.18}, "sites": [["Sc", "2a", 0, 0, 0], ["Sc", "2a", 0.2602, 0, 0.2872], ["V", "2a", 0.5125, 0, 0.5727], ["Te", "2a", 0.139, 0, 0.8323], ["Te", "2a", 0.3717, 0, 0.7386], ["Te", "2a", 0.6246, 0, 0.3267], ["Te", "2a", 0.8949, 0, 0.2702]], "relaxed_in": "r²SCAN+rVV10", "starting_structure": "a calculated one, made by putting other elements into a structure from the Materials Project or the Crystallography Open Database and relaxing it with the learned potential PET-OMat"}, "ground_state": {"method": "r²SCAN+rVV10", "program": "dft", "energy_above_hull_meV_per_atom": 11, "magnetic_order": "antiferromagnetic"}, "notes_on_the_results": {"notes": ["In the calculated order, spins are opposed in all of the V–V pairs at 4.06 Å. The real crystal's pattern can be another.", "It isn't an altermagnet, since a translation takes one spin's atoms to the other's, which makes the two spins' bands the same at every k-point. None of the orders that were searched is one."]}}